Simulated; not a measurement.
{"formula": "C4H4O2N2", "space_group": "P-1", "property": "relaxed structure and formation energy", "method": {"name": "r²SCAN+rVV10", "program": "dft", "known_error": "On molecular and organic crystals with hydrogen in our tests, none with a Hubbard U, it put 14 formation energies 0.1 eV per atom below their measured enthalpies, and made volumes 5% too small, on average. Its competing phases and elements may have used any of our builds. Put on one zero, their energies agreed within 0.13 meV per atom in nine of ten, but about one magnetic run in fifty ended in another state."}, "notes": ["A learned potential took the relaxation's first steps, and DFT finished it. No distortion of lower symmetry was looked for, except any that an order of spins or orbitals brings, so the crystal may be unstable against one.", "The hull is built from a list of measured and predicted phases of these elements, in the same method. Most of those were relaxed by a learned potential and then loosely by DFT, which in a few left the potential's cell as it was.", "The formation energy leaves out zero-point energy, which matters with so much hydrogen, and in our tests those of compounds rich in N–H bonds lay 0.06 to 0.19 eV per atom below their measured enthalpies.", "The cohesive energy is relative to free atoms, and not to free molecules.", "An organic compound can lie far above the hull and still keep, since its bonds change only over high barriers.", "A label such as C1 counts that element's sites, in the structure's order.", "The formation energy is relative to graphite, H₂ molecules, O₂ molecules and N₂ molecules.", "In a crystal of molecules, the gap in r²SCAN+rVV10 was typically 35 to 45% narrower than by G₀W₀ in our tests."], "values": {"formation_energy_eV_per_atom": -0.323, "energy_above_hull_meV_per_atom": 251, "cohesive_energy_eV_per_atom": 4.95, "band_gap_eV": 2.5, "gap_is_direct": false, "least_direct_gap_eV": 2.65, "density_g_per_cm3": 1.74, "volume_Å3_per_atom": 8.9, "magnetic_order": "none", "dimensions_of_bonding": 0, "is_polar": false, "nearest_neighbours_Å": {"H–O": 1.02, "H–N": 1.03, "C–H": 1.08, "C–O": 1.26, "C–N": 1.31}, "neighbours": {"C1 and C4": "1 H at 1.08 Å and 2 C at 1.35 to 1.43 Å (C–C–C 119 to 120°)", "C2 and C3": "1 O at 1.26 to 1.33 Å, 1 N at 1.31 to 1.35 Å and 1 C at 1.42 to 1.43 Å", "H1 and H3": "1 C at 1.08 Å", "H2": "1 N at 1.03 Å, facing 1 O at 1.86 Å (N–H···O 165°)", "H4": "1 O at 1.02 Å, facing 1 O at 1.54 Å (O–H···O 173°)", "O1": "1 C at 1.26 Å", "O2": "1 H at 1.02 Å and 1 C at 1.33 Å", "N1": "1 H at 1.03 Å, 1 N at 1.35 Å and 1 C at 1.35 Å (N–N–C 127°)", "N2": "1 C at 1.31 Å and 1 N at 1.35 Å (C–N–N 116°)"}, "lowest_mixture_of_other_formulas": [{"formula": "NH4HCO3", "space_group": "Pccn", "share_of_atoms": 0.417, "formation_energy_eV_per_atom": -0.965, "structure_is_from": "the Materials Project"}, {"formula": "C", "share_of_atoms": 0.271}, {"formula": "NH4CH2O2N", "space_group": "Ibam", "share_of_atoms": 0.229, "formation_energy_eV_per_atom": -0.731, "structure_is_from": "the Materials Project"}, {"formula": "N2", "space_group": "P4_2/mnm", "share_of_atoms": 0.083, "formation_energy_eV_per_atom": -0.047, "structure_is_from": "the Materials Project"}], "energy_above_that_mixture_meV_per_atom": 251}, "measured": ["Measured at 300 K: a = 5.800 Å, b = 5.818 Å, c = 7.309 Å, α = 80.64°, β = 78.80° and γ = 72.87° (Katrusiak, Acta Crystallographica B, 2001; COD 2103726). The relaxed volume is 7.0% smaller. In the measured cell, the relaxed fractional coordinates put every atom within 0.09 Å of its measured place.", "Measured: volume 9.57 Å³/atom (300 K, diffraction)."], "structure": {"cell": {"a": 5.61, "b": 5.75, "c": 7.016, "alpha": 82.26, "beta": 81.29, "gamma": 73.69}, "sites": [["C", "2i", 0.1032, 0.1553, 0.1499], ["C", "2i", 0.1396, 0.7495, 0.3068], ["C", "2i", 0.1552, 0.7885, 0.7764], ["C", "2i", 0.248, 0.9272, 0.1906], ["H", "2i", 0.1768, 0.2969, 0.0644], ["H", "2i", 0.1892, 0.2909, 0.5417], ["H", "2i", 0.4463, 0.8739, 0.1421], ["H", "2i", 0.4714, 0.5399, 0.7458], ["O", "2i", 0.2583, 0.5324, 0.354], ["O", "2i", 0.2955, 0.5648, 0.8187], ["N", "2i", 0.1075, 0.171, 0.6317], ["N", "2i", 0.2588, 0.9468, 0.6689]], "relaxed_in": "r²SCAN+rVV10", "before_relaxation": {"source": "a measured one from the Crystallography Open Database", "space_group": "P-1", "cell": {"a": 5.8, "b": 5.818, "c": 7.309, "alpha": 80.64, "beta": 78.8, "gamma": 72.87}, "sites": [["C", "2i", 0.1015, 0.1517, 0.1529], ["C", "2i", 0.1405, 0.7474, 0.3096], ["C", "2i", 0.1514, 0.7966, 0.7752], ["C", "2i", 0.2444, 0.9284, 0.1938], ["H", "2i", 0.165, 0.292, 0.072], ["H", "2i", 0.18, 0.305, 0.545], ["H", "2i", 0.433, 0.872, 0.15], ["H", "2i", 0.47, 0.54, 0.752], ["O", "2i", 0.2616, 0.5337, 0.3553], ["O", "2i", 0.291, 0.5736, 0.8177], ["N", "2i", 0.1, 0.1793, 0.6308], ["N", "2i", 0.2539, 0.9544, 0.6694]]}}, "notes_on_the_results": {"notes": ["Its volume ends 7% smaller than in the measured structure from which it began. The calculation leaves out thermal and zero-point expansion.", "The strongest bonds, judged by their lengths, form separate C₄H₄O₂N₂ groups, and the shortest contact between those is H–O at 1.54 Å. Between atoms other than H it is O–O at 2.55 Å.", "Another structure of this formula, a measured one (COD 2233232) in space group Pna2_1, made of separate C₄H₄O₂N₂ molecules whose atoms are bonded differently, lies 103 meV per atom below the crystal. That structure has a formation energy of −0.426 eV per atom and 8.8 Å³ per atom, and is listed with 48 atoms in its primitive cell. On its own mesh of k-points, that structure's gap is 4.5 eV in r²SCAN+rVV10.", "The relaxed crystal is itself among the listed phases, and the Materials Project or the COD lists a sample in its space group.", "No moments survive from a start with parallel spins.", "The band gap is indirect, from the zone-boundary point k = (0.5, 0, 0) to the zone-boundary point k = (0.5, 0.5, 0.5). The least direct gap lies at a point near k = (0.48, 0.45, 0.28). Here k is in the reciprocal axes of the conventional cell."]}, "run_times": {"relaxation_and_ground_state": ["The learned potential PET-MAD, first guess at the structure, which DFT may not use (24 atoms): 13 s on 4 vCPUs (AMD EPYC).", "r²SCAN+rVV10 single point (24 atoms, 48 k-points, spin-polarised): 14 s on 16 vCPUs (Intel Xeon).", "r²SCAN+rVV10 relaxation, 3 runs (24 atoms): from 10 s (48 k-points, 2 steps) to 20 s (48 k-points, 15 steps) on 16 vCPUs, summing to 43 s.", "r²SCAN+rVV10 single point with band energies, 3 runs (24 atoms, 48 k-points): from 5 s (bands at 15 k-points) to 7 s (bands at 186 k-points) on 16 vCPUs, summing to 18 s.", "Together these used 21 vCPU-minutes."]}}